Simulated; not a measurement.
{"series": "Guests making the same hops into vacancies of amorphous Ta₃₆Si₁₄N₅₀, in which only the guest changes", "guest": "Li", "host": "amorphous Ta₃₆Si₁₄N₅₀", "what": "One Li atom on a site of Ta, hopping into a vacancy of that site's element beside it. A real glass needn't diffuse by vacancies, which can close up, above all when it's warm.", "method": "Plane-wave PAW DFT in our DFT code, in neutral cells at the host's own lattice, with a Gaussian smearing of 0.1 eV and no vibrational terms. r²SCAN relaxed the atoms to about 0.025 eV/Å, and ran climbing-image elastic bands to 0.06, at the one k-point (¼, ¼, ¼) and without the program's default test that a top has only one unstable direction. Its energies are single points with a search for lower electronic states, on a shifted 2×2×2 mesh, with a smooth cutoff centred on 510 eV, and are extrapolated to no smearing. PBEsol and RPBE have the same structures, scaled to the host's volume in that functional, with no relaxation or search of their own, so a very low barrier can come out negative. They start from r²SCAN's state, or for a foreign guest from V to Ni afresh, with a moment on it.", "search": "The learned potential PET-MAD-S 1.6 tried 24 random vacancies, each with up to three of its nearest like atoms. 20 stayed open at both ends of a hop with a barrier, and each took its easiest such hop. r²SCAN ran 12 of them for the host's own atom, and these are among those that it confirmed. So they aren't a fair sample of all its sites, and probably favour that atom over a guest. A guest starts from that atom's band. The potential also relaxed three bowed paths for it, and r²SCAN ran the lowest that went another way, if that was about as low. Other neighbours' hops, and the vacancy's way back round the guest, weren't tried.", "definitions": "The substitution energy is that of exchanging a host atom for the guest, with both elements as reservoirs. It and the binding count from any lower state to which the host relaxed once its atom was put back (host_settled_by_eV). A vacancy's formation energy is against its own element too. The binding is positive where the guest makes the vacancy cheaper to form. The barrier is the path's top over its start. The activation over the host's own atom is the guest's barrier, less that atom's on the same hop and less the binding. An element's reference is its crystal, relaxed in each functional: body-centred cubic Li; body-centred cubic Ta. A rate is (kT/h) exp(−barrier/kT), with that prefactor assumed, for a guest that is already at the start. It ignores the hop back, and so is no rate of diffusion. Neighbours lie within 0.45 Å of the sum of the two covalent radii. Charges and volumes are Bader's, and are null where the program warned of unstable basins at or beside the guest, and for Be, whose charges proved erratic. Moments are Hirshfeld's, and in a host that is otherwise no magnet a small one on the cell alone may be an artefact. atoms_near lists those within 3.6 Å of the guest, by their x, y and z from it in Å. band is at the one k-point, and gives each image's distance of the guest from its start in Å, and its energy in eV. Of the other bands, an unfinished one was usually stopped as too high, so its top is no saddle, and one to no well ends under 0.05 eV below its top. band's_warnings are the program's own codes. estimated_change_at_a_relaxed_volume_eV comes from the pressures and the bulk modulus, and isn't included in any value.", "lab_check": "This sort of host hasn't been checked. In metallic glasses, changes between guests in the main method's mean activation over the host's own atom missed those in measured activation energies of diffusion by 105% of their size.", "known_errors": "Sites differ, and one guest's barriers in one host scatter by a median 60% of their mean. A missed path leaves a barrier too high. Twice as many bowed paths from another seed moved 48 barriers by a mean of 0.000 eV (0.0% of their mean size). Going from the one k-point to the mesh moved 1309 barriers of voids and vacancies by a mean of 0.05 eV (5% of their mean size), and a 3×3×3 mesh then moved 16 voids' barriers by a mean of 0.02 eV (1% of their mean size). VASP's r²SCAN, on the same structures, differed from 23 barriers by a mean of 0.005 eV (0.5% of their mean size). The test of a top's order left 13 voids' barriers unchanged, 12 of them in metallic glasses. Three more, in trial cells of nitrides, gave no comparison, as the repeat found a lower start. No larger cell was tried.", "the_host": {"cells": "3 periodic cells with no surface, chosen from four or five for a low energy and no strong Bragg peak, though so small a cell can be partly ordered or demixed. Learned potentials quenched them from the melt (NEP89, under 1 GPa, at about 500 K/ps; PET-MAD-S 1.6 at about 200 K/ps), with springs to keep hot anions from pairing. The learned PET-MAD-S 1.6 annealed each briefly and kept whichever of 320 or more local disturbances, swaps of unlike atoms among them, lowered it, and r²SCAN relaxed it to about zero stress. Such a glass can still settle further, and a deposited film can be more porous, less pure or crystalline.", "atoms_in_a_cell": {"N": 56, "Si": 16, "Ta": 40}, "in_r²SCAN_without_spin": {"density_g_cm3": 10.23, "one_cell's_rough_bulk_modulus_GPa": 190, "states_at_the_Fermi_level_per_eV_and_atom": 0.2}}, "over_the_hops": {"on_Ta_sites": {"substitution_energy_eV": {"count": 1, "mean": {"r²SCAN": -0.47, "PBEsol": 0.03, "RPBE": -0.48}, "methods'_agreement_beyond_0.05_eV": {"on_each_member's_sign": {"agree": 0, "disagree": 0, "too_close_to_tell": 1}}}, "binding_to_the_vacancy_eV": null, "barrier_eV": null, "activation_over_the_host's_own_atom_eV": null}}, "hops": [{"hop": 1, "cell": 2, "between_sites_of": "Ta", "no_barrier": "From both sites the guest relaxed to within 1 Å of one place, so it makes no hop between them.", "no_binding": "The guest's places with and without the vacancy are 2.8 Å apart, so the difference between two sites would count as binding.", "doubts": ["At the start, the guest lies over 1 Å from its place in the hop of the host's own atom."], "substitution_energy_eV": {"r²SCAN": -0.47, "PBEsol": 0.03, "RPBE": -0.48}, "barrier_of_the_host's_own_atom_eV": {"r²SCAN": 1.01, "PBEsol": 0.99, "RPBE": 1.01}, "vacancy's_formation_energy_with_no_guest_eV": {"r²SCAN": 2.25, "PBEsol": 2.56, "RPBE": 1.8}, "in_r²SCAN": {"with_no_vacancy": {"distance_from_the_site_Å": 0.2, "neighbours": {"N": {"count": 5, "shortest_Å": 1.98, "mean_Å": 2.15}, "Ta": {"count": 6, "shortest_Å": 2.8, "mean_Å": 2.96}}, "charge_e": 0.87, "volume_Å³": 2.9, "moment_μB": 0.0}, "at_the_start": {"neighbours": {"N": {"count": 5, "shortest_Å": 2.13, "mean_Å": 2.19}, "Si": {"count": 2, "shortest_Å": 2.74, "mean_Å": 2.76}, "Ta": {"count": 3, "shortest_Å": 2.99, "mean_Å": 3.13}}, "charge_e": 0.9, "volume_Å³": 3.3, "moment_μB": 0.0, "atoms_near": "N 1.51 -0.99 -1.14; N -1.41 1.58 -0.29; N -0.79 -2.03 -0.33; N -0.49 0.36 2.15; N 1.78 1.24 0.66; Si 0.92 1.31 2.23; Si 0.56 -2.36 -1.35; Ta 2.94 -0.04 -0.55; Ta -2.36 0.79 1.66; Ta -3.01 1.06 -1.23; N -2.51 -1.28 1.94; Ta -2.84 -2.00 -0.02; N -1.27 -0.73 -3.20; Ta 2.14 2.49 -1.34"}}}], "run_times": ["r²SCAN relaxations and elastic bands in our DFT code, for a hop into a vacancy (111 atoms): 35 s on one H200.", "searches for lower electronic states, and single points in r²SCAN, PBEsol and RPBE, in our DFT code, 3 runs (111 to 112 atoms): 42 to 115 s each on one H200.", "a search for paths on the learned potential PET-MAD-S 1.6 (111 atoms): 80 s on 4 vCPUs (Intel Xeon).", "r²SCAN relaxations and elastic bands in our DFT code, for a hop into a vacancy (111 atoms): 271 s on 16 vCPUs (Intel Xeon 6975P-C).", "searches for lower electronic states, and single points in r²SCAN, PBEsol and RPBE, in our DFT code, 2 runs (111 to 112 atoms): 993 to 1,296 s each on 16 vCPUs (Intel Xeon, Intel Xeon 6975P-C).", "r²SCAN relaxations in our DFT code, of a guest on the host's site (112 atoms): 216 s on 8 vCPUs (AMD EPYC).", "r²SCAN relaxation of an element's crystal in our DFT code, 2 runs (1 atoms): 8 to 11 s each on 8 vCPUs (AMD EPYC).", "PBEsol relaxation of an element's crystal in our DFT code, 2 runs (1 atoms): 7 to 8 s each on 8 vCPUs (AMD EPYC).", "RPBE relaxation of an element's crystal in our DFT code, 2 runs (1 atoms): 6 to 9 s each on 8 vCPUs (AMD EPYC).", "searches for lower electronic states, and single points in r²SCAN, PBEsol and RPBE, in our DFT code (112 atoms): 43 s on one H100."]}